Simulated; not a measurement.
{"formula": "Sr2AuSi2", "space_group": "C2/m", "property": "orbital make-up of the electronic states", "method": {"name": "r²SCAN, with Löwdin's projections of the states", "program": "our DFT code", "known_error": "In our tests on 61 crystals, our DFT code and VASP agreed within 0.05 eV on a centre and 1 point on a share nine times in ten, but another choice of orbitals often changes a share by 10 to 60% of itself, and typically moves a centre by 0.1 eV, or by 0.3 for an early metal's d and 0.7 for a metal's p."}, "notes": ["Our DFT code projects the states on free atoms' orbitals, made orthogonal by Löwdin's method, and our own script averages over energy, so counts and shares are approximate.", "A shell's centre is the mean energy of the middle 80% of its filled states, over all its element's atoms, and its marks are the means around their 10% and 90% points. Its count includes its share of the bonds, so a formally empty shell has one too.", "Energies are from the Fermi level, and states are counted down to −12 eV, or −17 for Si 3p. A shell may have gaps between its marks, so its centre is a mean and needn't be a level. Weight in a distant band can pull a mark far out, and the centre too.", "Densities of states are of both spins, and are converged to about 5%, except beside narrow peaks and in dips. Those at the Fermi level are averaged over about 0.1 eV, so beside a steep edge they take in its tail.", "The rest of the states lies in shells that aren't named, such as most elements' outer s, or in no orbital, as between the atoms. Most metals' empty p shells aren't projected on, so their neighbours' counts and shares take in part of that weight.", "The empty d shell of Sr is projected on for the shares, and not for the counts.", "The d shell of Sr is wide enough to take in part of the neighbours' states, so its weight at the Fermi level can be too high.", "These states are calculated without spin–orbit coupling, which would split Au 5d."], "values": {"filled_shells": {"Au 5d": {"electrons_per_atom": 9.7, "centre_eV": -5.01, "lower_mark_eV": -5.9, "upper_mark_eV": -4.0}, "Si 3p": {"electrons_per_atom": 3.6, "centre_eV": -2.22, "lower_mark_eV": -5.8, "upper_mark_eV": -0.4}}, "states_at_the_fermi_level_per_eV_per_atom": 0.42, "mean_states_per_eV_per_atom_in_ranges_from_the_fermi_level": {"−1.5 to 0 eV": 0.53, "−0.3 to 0 eV": 0.46, "0 to 0.3 eV": 0.32, "0 to 1.5 eV": 0.4}, "shares_at_the_fermi_level_percent": {"Si 3p": 48, "Sr 4d": 36, "Au 5d": 5, "the rest": 11}, "states_at_the_fermi_level_per_eV_per_atom_of_its_element": {"Sr 4d": 0.38, "Au 5d": 0.1, "Si 3p": 0.51}}, "structure": {"cell": {"a": 11.566, "b": 4.448, "c": 11.155, "beta": 116.22}, "sites": [["Sr", "4i", 0.1043, 0, 0.4013], ["Sr", "4i", 0.2828, 0, 0.8475], ["Au", "4i", 0.444, 0, 0.1828], ["Si", "4i", 0.0336, 0, 0.9157], ["Si", "4i", 0.401, 0, 0.3957]], "relaxed_in": "r²SCAN", "starting_structure": "a calculated one from the Alexandria database"}, "ground_state": {"method": "r²SCAN", "program": "our DFT code", "energy_above_hull_meV_per_atom": 49, "magnetic_order": "none"}, "notes_on_the_results": {"notes": ["Within 1.5 eV of the Fermi level the density of states, per eV and atom and averaged over about 0.1 eV, is highest (0.82) at −1.35 eV. It stays above half of that from −2.28 to −1.18 eV, which reaches beyond those 1.5 eV. Within 1.5 eV of the Fermi level it is lowest (0.17) at +0.50 eV."]}, "run_times": {"this_property": ["Our DFT code, r²SCAN single point with density of states, 2 runs (10 atoms, 9×9×9 k-mesh, 16×16×16 k-mesh for the density of states): 58 s to 2.3 min each on 16 vCPUs.", "Of these, the runs added for the analysis of the shells (methods run: r²SCAN) used 15 vCPU-minutes.", "Of these, the runs added for the analysis of the Fermi level (methods run: r²SCAN) used 36 vCPU-minutes.", "A calculation may also rest on runs that weren't added for it."]}}